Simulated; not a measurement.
{"formula": "Mg2Pd9Zn", "space_group": "P4/mmm", "property": "Bader charges", "method": {"name": "r²SCAN, with Bader's analysis of the density", "program": "our DFT code", "known_error": "In our tests on over 100 crystals, our DFT code's and VASP's mean charges of an element differed by 0.01 e in the median, and by about 0.3 e at most, in perchlorates, where our DFT code's match a calculation with all the electrons."}, "notes": ["Sites are numbered by element in the order of the structure's list, and are given only where an element's atoms differ by 0.05 e or more.", "A Bader charge is not an oxidation state: in a salt it's usually smaller, and in an alloy it also counts how the atoms share the space.", "Our own script averages the atoms' charges, and gives any maximum of the density on a bond between two like atoms of a non-metal or metalloid to those atoms.", "Electrons between the atoms, as in an electride, count as an atom's unless the density has a maximum there."], "values": {"mean_charges_e": {"Mg": 1.62, "Pd": -0.43, "Zn": 0.58}, "charges_of_unlike_sites_e": {"Pd1": -0.18, "Pd2": -0.53, "Pd3": -0.55, "Pd4": -0.37}, "mean_basin_volumes_Å3": {"Mg": 5.3, "Pd": 17.5, "Zn": 11.2}}, "structure": {"cell": {"a": 3.91, "c": 11.747}, "sites": [["Mg", "2g", 0, 0, 0.3306], ["Pd", "1c", 0.5, 0.5, 0], ["Pd", "2e", 0, 0.5, 0.5], ["Pd", "2h", 0.5, 0.5, 0.3318], ["Pd", "4i", 0, 0.5, 0.1621], ["Zn", "1a", 0, 0, 0]], "relaxed_in": "r²SCAN", "starting_structure": "a calculated one from the Alexandria database"}, "ground_state": {"method": "r²SCAN", "program": "our DFT code", "energy_above_hull_meV_per_atom": 27, "magnetic_order": "none"}, "run_times": {"this_property": ["Our DFT code, r²SCAN single point with Bader charges (12 atoms, 486 k-points): 32 s on 4 vCPUs (AMD EPYC)."]}}